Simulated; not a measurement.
{"formula": "FeNi2Cu", "space_group": "Pmmm", "property": "plasma frequency and Fermi velocity", "method": {"name": "r²SCAN", "program": "The DFT code and BoltzTraP2 26.3.1", "known_error": "In our tests on 28 metals, its plasma frequencies missed the measured ones by 13% in the median and were mostly too high, most of all in the magnets Fe and FeSn, at 1.7 and 2.6 times the measured."}, "notes": ["BoltzTraP2 interpolated the bands from 715 irreducible k-points. The sums over the Fermi surface are at 300 K, without spin–orbit coupling. The plasma frequency is Drude's, unscreened. All electrons are taken to have one mean free path λ, which isn't calculated. Correlations that make electrons heavier are left out.", "These are the figures of the magnetic order that is given, and can change much with that order.", "The remaining notes are on the crystal's structure and ground state.", "r²SCAN puts the magnetic metals Cr, Fe and Co too low in energy beside many of their compounds, so one that has been made can seem unstable, most of all where that element is among its competing phases.", "r²SCAN can give a metal moments that are too large, or that the real one lacks, and can choose the wrong order."], "structure": {"cell": {"a": 2.549, "b": 3.383, "c": 5.138}, "sites": [["Fe", "1a", 0, 0, 0], ["Ni", "2t", 0.5, 0.5, 0.2499], ["Cu", "1c", 0, 0, 0.5]], "relaxed_in": "r²SCAN", "starting_structure": "a calculated one from the Alexandria database"}, "values": {"plasma_frequency_eV": 6.58, "rms_fermi_velocity_1e5_m_per_s": 5.91, "resistivity_times_mean_free_path_1e-16_ohm_m2": 7.93, "lowest_plasma_frequency_eV": 5.83, "highest_plasma_frequency_eV": 7.28, "resistivity_times_mean_free_path_along_best_axis_1e-16_ohm_m2": 5.58, "resistivity_times_mean_free_path_along_worst_axis_1e-16_ohm_m2": 11.8, "spin_polarisation_of_current_percent": 47}, "ground_state": {"method": "r²SCAN", "program": "dft", "energy_above_hull_meV_per_atom": 51, "magnetic_order": "ferromagnetic"}, "notes_on_the_results": {"notes": ["The plasma frequency is 7.28 eV along a, 6.57 along b and 5.83 along c, with a root mean square of 6.58.", "The resistivity times λ is 5.58 × 10⁻¹⁶ Ω m² along a, 8.76 along b and 11.8 along c, with a harmonic mean of 7.93.", "The mean plasma frequency is 5.65 eV for the majority spin and 3.38 eV for the minority spin, which add in squares. In these sums the two spins have 0.13 and 0.39 states per eV and atom, with root-mean-square velocities of 10.0 and 3.52 × 10⁵ m/s. With one relaxation time, the current's spin polarisation is 47%, in favour of the majority spin."]}, "run_times": {"this_property": ["r²SCAN single point with band energies, 3 runs (4 atoms, 4,536 k-points, spin-polarised): from 15 s (bands at 273 k-points) to 20 s (bands at 320 k-points) on 16 vCPUs (AMD EPYC), summing to 53 s.", "BoltzTraP2, band interpolation and Boltzmann transport, 2 runs (4 atoms, 10 bands): 12 s (273 irreducible k-points) and 15 s (715 irreducible k-points) on 4 vCPUs (AMD EPYC).", "Together these used 16 vCPU-minutes."]}}